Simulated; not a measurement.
{"formula": "Rb2TlCu2Cl6", "space_group": "P-1", "property": "electric field gradients and quadrupole couplings", "method": {"name": "r²SCAN+U+rVV10 (U = 3 eV on Cu)", "program": "dft", "known_error": "In our tests on 74 crystals, none a known magnet or with a U, 83 quadrupole couplings lay typically 10% from the measured ones, but small ones can be far off, and in four salts with nearly degenerate d orbitals Fe's Mössbauer splittings were mostly 1.6 to 3 times too large."}, "notes": ["The gradients are for atoms at rest. Vzz is the tensor's principal value of largest size. A coupling is the size of eQVzz/h, for the isotope's tabulated quadrupole moment Q (Stone, IAEA, INDC(NDS)-0833, 2021). A site's number counts its element's sites in the structure's order.", "Spin–orbit coupling is left out, which can move the gradients at and beside Tl. In our tests it moved some heavy elements' by next to nothing, and Bi's in Bi₂Se₃ by over half.", "We haven't compared a gradient at Tl1 and Tl2 with measurement, so the known error doesn't cover it."], "caution": "Some of these results are doubtful; see the notes after them.", "values": {"sites": {"Rb1": {"Vzz_1e21_V_per_m2": -1.31, "asymmetry": 0.78, "isotope": "87Rb", "quadrupole_coupling_size_MHz": 4.24, "highest_NQR_line_MHz": 2.33}, "Rb2": {"Vzz_1e21_V_per_m2": -2.27, "asymmetry": 0.14, "isotope": "87Rb", "quadrupole_coupling_size_MHz": 7.33, "highest_NQR_line_MHz": 3.68}, "Tl1": {"Vzz_1e21_V_per_m2": 6.88, "asymmetry": 0.88}, "Tl2": {"Vzz_1e21_V_per_m2": 11.1, "asymmetry": 0.6}, "Cu1": {"Vzz_1e21_V_per_m2": -2.75, "asymmetry": 0.9, "Vzz_axis": "towards a neighbouring Cl", "isotope": "63Cu", "quadrupole_coupling_size_MHz": 14.7, "highest_NQR_line_MHz": 8.25}, "Cu2": {"Vzz_1e21_V_per_m2": 4.36, "asymmetry": 0.9, "Vzz_axis": "towards a neighbouring Cl", "isotope": "63Cu", "quadrupole_coupling_size_MHz": 23.2, "highest_NQR_line_MHz": 13.1}, "Cl1": {"Vzz_1e21_V_per_m2": 9.34, "asymmetry": 0.78, "isotope": "35Cl", "quadrupole_coupling_size_MHz": 18.5, "highest_NQR_line_MHz": 10.1}, "Cl2": {"Vzz_1e21_V_per_m2": 14.3, "asymmetry": 0.21, "isotope": "35Cl", "quadrupole_coupling_size_MHz": 28.2, "highest_NQR_line_MHz": 14.2}, "Cl3": {"Vzz_1e21_V_per_m2": 16.0, "asymmetry": 0.08, "isotope": "35Cl", "quadrupole_coupling_size_MHz": 31.6, "highest_NQR_line_MHz": 15.8}, "Cl4": {"Vzz_1e21_V_per_m2": 9.17, "asymmetry": 0.18, "isotope": "35Cl", "quadrupole_coupling_size_MHz": 18.1, "highest_NQR_line_MHz": 9.11}, "Cl5": {"Vzz_1e21_V_per_m2": 11.4, "asymmetry": 0.79, "isotope": "35Cl", "quadrupole_coupling_size_MHz": 22.6, "highest_NQR_line_MHz": 12.4}, "Cl6": {"Vzz_1e21_V_per_m2": 7.2, "asymmetry": 0.49, "isotope": "35Cl", "quadrupole_coupling_size_MHz": 14.2, "highest_NQR_line_MHz": 7.39}}}, "structure": {"cell": {"a": 7.431, "b": 7.56, "c": 12.241, "alpha": 86.52, "beta": 89.42, "gamma": 62.92}, "sites": [["Rb", "2i", 0.1181, 0.693, 0.3704], ["Rb", "2i", 0.3561, 0.2893, 0.0833], ["Tl", "1a", 0, 0, 0], ["Tl", "1f", 0.5, 0, 0.5], ["Cu", "2i", 0.1283, 0.6859, 0.6947], ["Cu", "2i", 0.36, 0.33, 0.7848], ["Cl", "2i", 0.1302, 0.625, 0.8776], ["Cl", "2i", 0.2137, 0.2001, 0.3404], ["Cl", "2i", 0.2422, 0.8627, 0.5866], ["Cl", "2i", 0.2448, 0.1139, 0.8477], ["Cl", "2i", 0.3066, 0.3733, 0.5972], ["Cl", "2i", 0.3437, 0.706, 0.1474]], "relaxed_in": "r²SCAN+U+rVV10 (U = 3 eV on Cu)", "starting_structure": "a guess, made by putting other elements into a known structure and scaling its cell"}, "ground_state": {"method": "r²SCAN+U+rVV10", "program": "dft", "energy_above_hull_meV_per_atom": 53, "magnetic_order": "none", "kind_of_order_is_decided_in_this_method": false}, "notes_on_the_results": {"notes": ["By Löwdin's projections, Cu1's d orbitals hold 9.81 electrons, and dxy + dx²−y² − (dxz + dyz)/2 − dz² is +0.05, with z along the axis of Vzz; Cu2's d orbitals hold 9.84 electrons, and dxy + dx²−y² − (dxz + dyz)/2 − dz² is +0.01, with z along the axis of Vzz. These counts move charge from anions to cations, so they compare only between sites with like neighbours, and to about 0.03 electron. A positive imbalance makes Vzz more positive, but uneven p orbitals, which aren't counted, often outweigh it.", "At Rb1, Rb2, Tl1, Tl2, Cl1, Cl2, Cl3, Cl4, Cl5 and Cl6, a coarser mesh of k-points may change the gradient by up to a quarter, or by 0.04 × 10²¹ V/m² where it is small.", "Where the asymmetry is near 1, Vzz's sign and axis say little.", "The remaining notes are on the crystal's structure and ground state.", "The crystal's relaxation began in space group C2/m with 11 atoms in the primitive cell, and didn't keep that symmetry.", "A rougher run with a net moment of 1 μB held in the primitive cell lay 19.2 meV per atom lower, so a state with moments probably lies lower.", "The ground state's Fermi level lies about 0.5 eV below a gap of about 3.2 eV, with 2 holes between them for every 22 atoms.", "The crystal comes out as a metal with its U, which suits insulators: a U favours moments, and an order of charges or orbitals that would open a gap can be missed."]}, "run_times": {"this_property": ["r²SCAN+U+rVV10 single point with electric field gradients, 2 runs (44 atoms): 3.7 min (84 k-points) and 4.1 min (60 k-points) on 16 vCPUs (Intel Xeon).", "r²SCAN+U+rVV10 single point (44 atoms, 72 k-points): 7.0 min on 16 vCPUs (Intel Xeon).", "Together these used 4.0 vCPU-hours."]}}